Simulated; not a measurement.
{"property": "adsorption energy", "adsorbate": "O3", "adsorbate_name": "ozone", "adsorbate_formula": "O3", "surface": "a free monolayer of h-BN", "series": ["Adsorption of oxidants on a free monolayer of h-BN, changing the oxidant", "Adsorption of O3 on layered materials, changing the material"], "definition": "The energy of the slab with one adsorbate, less those of the relaxed clean slab and the free adsorbate, so that a negative one means binding. It has no zero-point, thermal or spin–orbit term.", "method": "Plane-wave PAW DFT, with a dipole correction and Gaussian smearing of 0.01 eV, extrapolated to none. r²SCAN+rVV10 relaxed the slabs at a cutoff of 570 eV with the Γ point. rev-vdW-DF2, RPBE-D3, HSE06-D3 and ωB97M-V are self-consistent single points on those structures, at 510 eV (570 for ωB97M-V). D3 is the dftd3 library's, with zero damping for RPBE and Becke–Johnson damping for HSE06. The free adsorbate is in a box, at Γ. The DFT code's cutoffs are the middle of a smooth edge, and its single points have its search for lower electronic states. The slab's runs have no spin, and that with the adsorbate was tested for a magnetic state.", "slab": "The sheet has the bulk crystal's lattice, and one atom is held so that it can't drift. Its cell has 25 B and 25 N, and one adsorbate on one side, which is 0.74 per nm².", "search": "The learned potential PET-MAD with D3 proposed poses from 80 starts and 24 further moves. DFT took a few steps in 10 trials, and went on to relax 3. The search was for the whole molecule, and didn't look for its reactions, whose products may lie much lower. Starts were put in contact, so a barrier may lie between the gas and a structure here.", "known_errors": "Against 9 measured energies of hydrocarbons, N₂ and CO on graphite or graphene, r²SCAN+rVV10 passed our check. It missed them by 0.01 eV on average (3% of their mean), and changes between like cases by 0.02 eV (7%). The other methods' errors in the energies were 6% in rev-vdW-DF2 and 6% in RPBE-D3. No other layered crystal was checked, so this case counts as unchecked. In 76 adsorptions of molecules on silicon and, less often, its oxide and nitride, mostly weak ones, the mean differences from our values corrected to CCSD(T) were 8% (0.05 eV) for r²SCAN+rVV10, 10% for rev-vdW-DF2, 12% for ωB97M-V, 15% for RPBE-D3 and 17% for HSE06-D3. In 70 random cases, two searches that were at least as thorough as this one differed by over 0.05 eV in five (by up to 1.2 eV, or about 50%), and in a sixth only one of them found a minimum with the molecule whole. So a lower structure is missed in a few per cent or more. In 25 cases, 1.3 to 2 times the area moved the energy by 0.02 eV on average (1%), and 0.19 at most. In 27 cases on nine crystalline faces, a slab half as thick again moved it by 0.01 eV on average (1%) and 0.08 at most, but on rutile TiO₂(110) the thickness moved it by up to 0.3 eV (12%).", "adsorption_energy_eV": {"r²SCAN+rVV10": -0.26, "rev-vdW-DF2": -0.22, "RPBE-D3": -0.16, "HSE06-D3": -0.12, "ωB97M-V": -0.18}, "agreement": "The 5 functionals agree on the sign. They span 0.14 eV, or 54% of r²SCAN+rVV10's value.", "in_r²SCAN+rVV10": {"geometry": {"about": "A bond here is a distance within 0.4 Å of the sum of two covalent radii, or 0.3 Å with H.", "binding": "No atom of it is within bonding distance of the surface, and it has no ordinary hydrogen bond.", "pair_that_comes_nearest_to_a_bond_ang": {"adsorbate O to surface B": 2.85}, "height_of_its_lowest_O_over_the_outermost_B_and_N_ang": 2.76, "its_most_changed_bonds_free_and_adsorbed_ang": {"O–O": [[1.257, 1.263], [1.257, 1.263]]}, "largest_move_in_the_slab_but_for_H_ang": {"N": 0.02}, "shortest_distance_to_its_periodic_images_ang": 10.34}, "parts_of_the_energy_eV": {"straining_the_slab": 0.0, "straining_the_adsorbate": 0.0, "joining_the_two_in_those_shapes": -0.26}, "rVV10's_term_within_the_whole_eV": -0.13, "bader_charges_e": {"net_on_the_adsorbate's_atoms": -0.08}, "dipole_of_the_free_adsorbate_debye": 0.65, "shift_of_the_vacuum_level_on_adsorption_eV": 0.05, "vibrations": {"about": "Harmonic and unscaled. The slab is fixed. Modes against the surface are rough, and those under 100 cm⁻¹ aren't listed.", "free_per_cm": [1244, 1152, 749], "adsorbed_per_cm": [1191, 1124, 738, 181, 109], "change_of_zero_point_energy_on_adsorption_eV": 0.02}, "structure": {"about": "In Å, from the slab's nearest atom, with z along the outward normal.", "cell_ang": [[12.503, 0.0, 0.0], [-6.251, 10.828, 0.0], [0.0, 0.0, 17.0]], "adsorbate": ["O -1.69 -1.70 2.78", "O -1.67 -0.46 3.05", "O -0.61 0.18 2.78"], "nearest_atoms_of_the_slab": ["B 0.00 0.00 0.00", "B -1.25 -2.17 -0.01", "N -1.25 -0.72 -0.02", "N 0.00 1.45 0.01", "N -2.50 -2.89 0.00", "B -2.50 0.00 -0.01", "N 1.25 -0.72 0.00", "B -1.25 2.17 0.01", "N 0.00 -2.89 -0.01", "B -3.75 -2.17 0.01", "N -2.50 1.44 0.01", "N -3.75 -0.72 0.00", "B 1.25 2.17 0.02"]}}, "orbital_levels_from_the_vacuum_eV": {"about": "A thin slab's edges differ from a thick crystal's, and may be those of either face. An empty level within 1.2 eV of the vacuum is left out.", "r²SCAN+rVV10": {"clean_slab_over_the_whole_zone": {"highest_filled": -6.03}, "free_adsorbate": {"highest_filled": -8.2, "lowest_empty": -6.0}, "clean_slab_on_the_mesh": {"highest_filled": -6.44}, "with_the_adsorbate_on_the_mesh": {"highest_filled": -6.48, "lowest_empty": -5.77, "shares_of_those_on_the_adsorbate": [0.0, 0.95]}}, "HSE06": {"clean_slab_over_the_whole_zone": {"highest_filled": -6.57}, "free_adsorbate": {"highest_filled": -9.38, "lowest_empty": -5.45}, "clean_slab_on_the_mesh": {"highest_filled": -7.0}, "with_the_adsorbate_on_the_mesh": {"highest_filled": -6.96, "lowest_empty": -5.36, "shares_of_those_on_the_adsorbate": [0.0, 0.97]}}}, "runs_below": "They are those on the slab with its adsorbate, and any that ran out of memory. The references' had like inputs, and are left out with their warnings. The first steps were stopped after six on purpose, which the DFT code can call a failure.", "run_times": ["search for poses with the learned potential PET-MAD-S 1.6.0 and D3 (53 atoms): 687 s on 16 vCPUs (AMD EPYC).", "r²SCAN+rVV10 first steps from several poses in the DFT code, 3 runs (53 atoms): 79 to 144 s each on 8 vCPUs (AMD EPYC).", "r²SCAN+rVV10 relaxation, 3 runs (53 atoms): 22 to 129 s each on 8 vCPUs (AMD EPYC).", "r²SCAN+rVV10 forces at displaced structures, for vibrations, in the DFT code (53 atoms): 267 s on 8 vCPUs (AMD EPYC).", "r²SCAN+rVV10 single point, 2 runs (53 atoms): 245 to 389 s each on 8 vCPUs (AMD EPYC).", "rev-vdW-DF2 and RPBE single points (53 atoms): 22 s on 8 vCPUs (AMD EPYC).", "HSE06 single point (53 atoms): 11 s on one H200.", "ωB97M-V single point (53 atoms): 14 s on one H200."]}